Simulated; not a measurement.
{"formula": "Ca2Cu(SeO2Cl)2(SeO3)2", "space_group": "P-1", "property": "magnetic ground state among collinear orders", "method": {"name": "r²SCAN+U (U = 3 eV on Cu)", "program": "dft", "known_error": "It can choose the wrong order, or give one to a crystal that really has none, and on three antiferromagnets of divalent Cu in our tests, r²SCAN with a U made the strongest coupling 1.3 to 1.9 times the measured one. Its competing phases and elements may have used any of our builds. Put on one zero, their energies agreed within 0.13 meV per atom in nine of ten, but about one magnetic run in fifty ended in another state."}, "notes": ["The moments are spins alone, and a site's is that within a sphere whose radius is about 0.4 of its atom's shortest bond.", "A label such as O1 counts that element's sites, in the structure's order.", "In our tests on ten oxides and oxychlorides of divalent Cu, the gap in r²SCAN with a U missed measured ones by 0.4 eV on average, and was from 1.0 too narrow to 0.4 too wide."], "caution": "Some of these results are doubtful; see the notes after them.", "structure": {"cell": {"a": 5.302, "b": 7.308, "c": 9.01, "alpha": 67.31, "beta": 77.95, "gamma": 79.47}, "sites": [["Ca", "2i", 0.1906, 0.0919, 0.5951], ["Cu", "1a", 0, 0, 0], ["Se", "2i", 0.2665, 0.5368, 0.6617], ["Se", "2i", 0.4084, 0.1326, 0.1462], ["Cl", "2i", 0.1043, 0.5794, 0.1443], ["O", "2i", 0.1413, 0.0103, 0.1825], ["O", "2i", 0.147, 0.7701, 0.5662], ["O", "2i", 0.2596, 0.416, 0.5419], ["O", "2i", 0.3358, 0.0525, 0.8565], ["O", "2i", 0.4208, 0.1237, 0.3343]], "relaxed_in": "r²SCAN+U (U = 3 eV on Cu)", "starting_structure": "a calculated one from the Open Quantum Materials Database"}, "values": {"magnetic_order": "antiferromagnetic", "kind_of_order_is_decided_in_this_method": true, "net_moment_μB_per_formula_unit": 0.0, "site_moments_μB": {"Cu": [0.71, -0.71], "O1": [0.05, -0.05], "O4": [0.06, -0.06]}, "list_of_orders": [{"order": "the ground state's order (spins opposed in all of the Cu–Cu pairs at 5.30 Å, none at 7.31 Å and all at 9.01 Å)", "energy_meV_per_magnetic_atom": -2.7}, {"order": "spins opposed in all of the Cu–Cu pairs at 5.30 Å, all at 7.31 Å and all at 9.01 Å", "energy_meV_per_magnetic_atom": -2.7}, {"order": "spins opposed in all of the Cu–Cu pairs at 5.30 Å, all at 7.31 Å and none at 9.01 Å", "energy_meV_per_magnetic_atom": -2.7}, {"order": "spins opposed in all of the Cu–Cu pairs at 5.30 Å, none at 7.31 Å and none at 9.01 Å", "energy_meV_per_magnetic_atom": -2.7}, {"order": "parallel spins", "energy_meV_per_magnetic_atom": 0}]}, "ground_state": {"method": "r²SCAN+U", "program": "dft", "energy_above_hull_meV_per_atom": 9}, "notes_on_the_results": {"notes": ["By their coarse meshes of k-points, the list's energies can be several meV off.", "The crystal's relaxation moved far from the starting structure.", "Spins are opposed in all of the Cu–Cu pairs at 5.30 Å and in none at 7.31 Å. The spins form alternating (101) layers, 4.7 Å apart.", "This is the lowest state found from nine collinear starts. The list's distances and energies, per Cu, are from rougher runs with fewer k-points, on the structure relaxed from parallel spins. With the full k-points, and relaxed only where that promised a gain, this state lies 2.7 meV per Cu below parallel spins. Relaxing this order promised next to no gain, so its structure is the one to which the parallel start relaxed. The list leaves out further states, from 0.0 up.", "The electrons with a U may settle in several states, and this is the lowest that a search found in this cell."]}}